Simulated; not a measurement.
{"formula": "LuCu2", "space_group": "Imma", "property": "electric field gradients and quadrupole couplings", "method": {"name": "r²SCAN", "program": "dft", "known_error": "In our tests on 74 crystals, 83 quadrupole couplings of various elements lay typically 10% from the measured ones, and within 25% four times in five, though small ones can be far off."}, "notes": ["The gradients are for atoms at rest. Vzz is the tensor's principal value of largest size. A coupling is the size of eQVzz/h, for the isotope's tabulated quadrupole moment Q (Stone, IAEA, INDC(NDS)-0833, 2021).", "Spin–orbit coupling is left out, which can move the gradients at and beside Lu. In our tests it moved some heavy elements' by next to nothing, and Bi's in Bi₂Se₃ by over half."], "caution": "Some of these results are doubtful; see the notes after them.", "structure": {"cell": {"a": 4.231, "b": 6.594, "c": 7.133}, "sites": [["Lu", "4e", 0, 0.25, 0.0474], ["Cu", "8h", 0, 0.0533, 0.6648]], "relaxed_in": "r²SCAN", "starting_structure": "a calculated one from the Materials Project"}, "values": {"sites": {"Lu": {"Vzz_1e21_V_per_m2": 1.9, "asymmetry": 0.12, "isotope": "175Lu", "quadrupole_coupling_size_MHz": 161, "highest_NQR_line_MHz": 34.4}, "Cu": {"Vzz_1e21_V_per_m2": 3.66, "asymmetry": 0.31, "Vzz_axis": "at 81° to its shortest bond (to Cu)", "isotope": "63Cu", "quadrupole_coupling_size_MHz": 19.5, "highest_NQR_line_MHz": 9.89}}}, "ground_state": {"method": "r²SCAN", "program": "dft", "energy_above_hull_meV_per_atom": 0, "magnetic_order": "none"}, "notes_on_the_results": {"notes": ["By Löwdin's projections, Cu's d orbitals hold 9.72 electrons, and dxy + dx²−y² − (dxz + dyz)/2 − dz² is 0.00, with z along the axis of Vzz. These counts move charge from anions to cations, so they compare only between sites with like neighbours, and to about 0.03 electron. A positive imbalance makes Vzz more positive, but uneven p orbitals, which aren't counted, often outweigh it.", "At Lu, a coarser mesh of k-points may change the gradient by up to a quarter, or by 0.04 × 10²¹ V/m² where it is small.", "The remaining notes are on the crystal's structure and ground state.", "Learned potentials relaxed some other structures of this formula and put them higher, and DFT didn't calculate them, so one may still be lower."]}, "run_times": {"this_property": ["r²SCAN single point with electric field gradients, 2 runs (6 atoms): 15 s (2,048 k-points) and 27 s (4,608 k-points) on 16 vCPUs (AMD EPYC).", "r²SCAN single point (6 atoms, 1,008 k-points): 45 s on 4 vCPUs (AMD EPYC).", "Together these used 14 vCPU-minutes."]}}